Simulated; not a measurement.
{"formula": "GdCrRuO6", "space_group": "Cc", "property": "Bader charges", "method": {"name": "r²SCAN+U (U = 1 eV on Cr), with Bader's analysis of the density", "program": "our DFT code", "known_error": "In our tests on over 100 crystals, our DFT code's and VASP's mean charges of an element differed by 0.01 e in the median, and by about 0.3 e at most, in perchlorates, where our DFT code's match a calculation with all the electrons."}, "notes": ["Sites are numbered by element in the order of the structure's list, and are given only where an element's atoms differ by 0.05 e or more.", "A Bader charge is not an oxidation state: in a salt it's usually smaller, and in an alloy it also counts how the atoms share the space.", "Our own script averages the atoms' charges, and gives any maximum of the density on a bond between two like atoms of a non-metal or metalloid to those atoms.", "The remaining notes are on the crystal's structure and ground state.", "r²SCAN+U can choose the wrong magnetic order, or give one to a crystal that really has none.", "With a U, an order of the d orbitals can distort a crystal far more than it really does."], "caution": "The crystal's structure or ground state is in some doubt; see the notes after the results.", "structure": {"cell": {"a": 5.027, "b": 8.812, "c": 9.873, "beta": 90.54}, "sites": [["Gd", "4a", 0, 0.0015, 0], ["Cr", "4a", 0.002, 0.3365, 0.7506], ["Ru", "4a", 0.494, 0.1656, 0.752], ["O", "4a", 0.1259, 0.4932, 0.6457], ["O", "4a", 0.1752, 0.1813, 0.6424], ["O", "4a", 0.1757, 0.1799, 0.1484], ["O", "4a", 0.3021, 0.3169, 0.8603], ["O", "4a", 0.3173, 0.3166, 0.3565], ["O", "4a", 0.3604, 0.001, 0.862]], "relaxed_in": "r²SCAN+U (U = 1 eV on Cr)", "starting_structure": "a calculated one from the Open Quantum Materials Database"}, "values": {"mean_charges_e": {"Gd": 2.28, "Cr": 2.08, "Ru": 2.14, "O": -1.08}, "charges_of_unlike_sites_e": {"O1": -1.06, "O2": -1.1, "O3": -1.08, "O4": -1.07, "O5": -1.08, "O6": -1.11}, "mean_basin_volumes_Å3": {"Gd": 14.9, "Cr": 6.7, "Ru": 9.8, "O": 13.0}}, "ground_state": {"method": "r²SCAN+U", "program": "our DFT code", "energy_above_hull_meV_per_atom": 30, "magnetic_order": "antiferromagnetic"}, "notes_on_the_results": {"notes": ["The remaining notes are on the crystal's structure and ground state.", "The crystal's relaxation began in space group P-31c with 18 atoms in the primitive cell, and didn't keep that symmetry.", "The crystal has moments on Ru, which has no U, and in our tests on such compounds the gap in r²SCAN+U was typically a third of HSE06's.", "The ground state leaves out spin–orbit coupling, which is strong on Ru, and can change or remove the moments, and with them the order and any gap."]}, "run_times": {"this_property": ["Our DFT code, r²SCAN+U single point with Bader charges (36 atoms, 128 k-points, spin-polarised): 3.3 min on 16 vCPUs (Intel Xeon)."]}}